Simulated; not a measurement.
{"material": "amorphous Zr₈₃Hf₁₀Al₇ oxide", "nominal_atomic_percent": {"Al": 2.36, "Hf": 3.37, "O": 66.27, "Zr": 27.99}, "how_its_cells_were_made": "The learned potential PET-MAD-S 1.6 cooled 6 melts of about 99 atoms (starting temperature 3700 to 4300 K) at 82 to 280 K/ps, with its pressure corrected to DFT's, to 45% of their starting temperature, and then to 300 K in a few ps. VASP, in r²SCAN+rVV10 without spin, then relaxed each glass's atoms and volume at 0 K. Springs kept the hot anions from pairing. So fast a quench leaves more disorder than a real glass has, and the composition may really crystallise or unmix.", "cell": "Number 1 of 6. One cell's values scatter about the glass's.", "atoms_in_the_cell": {"Al": 2, "Hf": 4, "O": 67, "Zr": 28}, "structure": {"method": "A learned potential's quench, last relaxed in r²SCAN+rVV10 by our DFT code.", "cubic_cell_side_angstrom": 10.677, "positions_angstrom": {"Al": [[3.4, 6.99, 0.49], [8.48, 7.18, 5.93]], "Hf": [[5.01, 8.27, 5.6], [1.5, 0.22, 2.55], [4.94, 5.89, 8.56], [2.85, 3.33, 7.12]], "O": [[2.77, 10.02, 1.34], [6.31, 9.3, 7.07], [0.27, 4.24, 0.68], [3.95, 1.57, 6.71], [1.58, 2.28, 2.25], [4.27, 7.44, 7.4], [10.07, 4.25, 8.76], [9.13, 0.74, 7.03], [10.6, 0.41, 1.23], [8.1, 2.81, 8.22], [9.02, 6.94, 9.04], [1.06, 4.18, 3.83], [6.23, 9.06, 0.27], [3.82, 6.66, 4.78], [6.33, 7.36, 9.05], [7.53, 5.16, 10.45], [10.49, 0.85, 3.8], [9.14, 2.56, 0.29], [4.64, 5.86, 10.64], [4.48, 3.1, 8.55], [4.86, 0.62, 0.35], [2.44, 0.63, 4.36], [5.44, 2.83, 3.47], [2.92, 5.39, 8.61], [8.92, 5.6, 6.53], [9.9, 3.15, 5.52], [1.33, 1.68, 6.53], [5.58, 8.55, 3.47], [4.04, 4.96, 6.59], [9.13, 4.46, 3.27], [8.82, 8.7, 1.83], [8.1, 9.66, 4.17], [9.11, 6.91, 4.29], [8.64, 9.48, 9.54], [2.53, 3.58, 0.25], [7.78, 1.58, 3.31], [2.52, 8.6, 5.75], [0.86, 8.99, 3.02], [0.91, 6.9, 8.21], [6.51, 1.22, 5.81], [1.02, 6.39, 2.71], [2.14, 1.02, 10.21], [7.21, 3.6, 1.91], [6.8, 6.82, 1.6], [6.51, 0.74, 8.75], [3.79, 8.42, 10.2], [9.12, 8.6, 6.71], [10.31, 1.22, 9.2], [4.43, 10.13, 5.46], [3.84, 4.91, 2.56], [6.33, 5.32, 3.59], [6.22, 3.71, 5.68], [0.99, 6.73, 5.24], [0.59, 8.66, 10.4], [7.67, 0.57, 0.95], [1.5, 3.07, 8.72], [3.72, 10.21, 8.36], [3.22, 3.11, 4.91], [6.38, 4.69, 7.96], [1.21, 9.74, 8.0], [1.81, 6.28, 0.38], [5.2, 3.17, 0.66], [6.83, 7.38, 5.41], [1.32, 4.6, 6.51], [5.05, 0.37, 2.9], [9.45, 6.43, 0.88], [3.5, 7.69, 2.1]], "Zr": [[10.27, 2.47, 7.54], [2.26, 9.76, 9.83], [1.0, 2.31, 4.56], [7.75, 7.61, 10.6], [1.15, 5.11, 9.45], [8.96, 0.09, 2.59], [2.18, 7.63, 3.85], [8.93, 4.42, 1.14], [8.36, 0.88, 9.7], [7.83, 10.33, 6.1], [7.43, 7.7, 3.34], [2.36, 6.51, 6.77], [6.22, 2.53, 7.45], [4.74, 9.41, 1.66], [7.49, 3.44, 4.04], [2.61, 10.51, 6.58], [5.7, 5.01, 1.55], [5.53, 9.41, 8.95], [1.92, 4.5, 2.0], [4.58, 1.36, 4.71], [10.2, 8.55, 8.45], [0.53, 2.18, 0.15], [0.08, 7.75, 1.46], [3.83, 2.23, 10.21], [8.27, 5.08, 8.48], [4.63, 4.68, 4.61], [6.13, 1.69, 1.74], [10.34, 5.22, 4.89]]}}, "density": {"method": "The volume that VASP's r²SCAN+rVV10 gave after the learned potential's quench.", "known_error": "It was 4% from the measured density (root mean square) in 45 oxide glasses and dense films.", "g_per_cm3": 6.0}, "thermal_conductivity": {"method": "Calculated by the harmonic theory of Allen and Feldman, in r²SCAN+rVV10 without spin, by our plane-wave PAW DFT code. That relaxed the cell's atoms again at its volume, to 0.003 eV/Å, and found its force constants by perturbation theory, at 500 eV and Γ. They were interpolated to 4×4×4 wavevectors, with the long-ranged forces of the Born charges. A mode's diffusivity sums its couplings to the others by the heat flux, and we gave that sum's delta function a Gaussian's standard deviation of 1.1 meV, which is four spacings of the lower half of the modes. The modes have Bose–Einstein statistics, and the structure is frozen at every temperature. Anharmonicity, the long free paths of sound waves, any electrons' heat and a film's interfaces are left out.", "known_error": "It usually reads low, and it failed its check on films. For about 55 bulk oxide glasses at room temperature, it gave a median 0.8 of the measured value, and 0.65 to 1.1 for eight in ten. About a quarter of those were measured as diffusivities, which we multiplied by our own heat capacities. For 19 oxide and nitride films the median was 0.8 too, but that range was 0.5 to 1.6, and it predicted the changes between one laboratory's films no better than assuming none. In–Zn and In–Ga–Zn oxides read 0.45 to 0.75, and no oxide of Hf or Zr could be checked. Other temperatures are nearly unchecked, and the cold values can be much lower still, as Si₃N₄'s was at 100 K.", "at_300_k_w_per_m_k": 1.12, "along_x_y_and_z_at_300_k_w_per_m_k": [1.08, 1.12, 1.15], "by_temperature_w_per_m_k": {"100 K": 0.522, "150 K": 0.754, "200 K": 0.92, "250 K": 1.04, "300 K": 1.12, "400 K": 1.22, "500 K": 1.27, "600 K": 1.3}}, "dielectric_response": {"method": "Perturbation theory in r²SCAN+rVV10 by our DFT code, on a shifted 2×2×2 mesh, with the ions' part from the harmonic modes at Γ. One soft mode can dominate that part in a cell.", "known_error": "These weren't themselves checked against measurements. In 356 oxide cells both constants were a median 2% above those of a method in VASP, whose static constant erred by about 25% against measured oxides. That one was 1.6 to 1.8 times too high for five of nine films with much La or Zr, and only 0.4 to 0.6 of the four highest measured constants, those of Nb₂O₅, SrTa₂O₆, LaLuO₃ and a bismuth borate.", "electronic_dielectric_constant": 4.75, "static_dielectric_constant": 23.9, "mean_born_charges_e": {"Al": 2.86, "Hf": 5.06, "O": -2.56, "Zr": 5.2}}, "notes_on_the_results": {"remarks": ["3 of the 6 melts showed Bragg peaks at first, and ended amorphous only when cooled again, faster."]}, "run_times": ["r²SCAN+rVV10 relaxation, perturbation theory with a field and Allen–Feldman sums in our DFT code (101 atoms): 628 s on 16 vCPUs (AMD EPYC)."]}